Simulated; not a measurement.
{"formula": "Cr2VTe4", "space_group": "C2/m", "property": "orbital make-up of the electronic states", "method": {"name": "r²SCAN, with Löwdin's projections of the states", "program": "our DFT code", "known_error": "In our tests on 61 crystals, our DFT code and VASP agreed within 0.05 eV on a centre and 1 point on a share nine times in ten, but another choice of orbitals often changes a share by 10 to 60% of itself, and typically moves a centre by 0.1 eV, or by 0.3 for an early metal's d and 0.7 for a metal's p."}, "notes": ["Our DFT code projects the states on free atoms' orbitals, made orthogonal by Löwdin's method, and our own script averages over energy, so counts and shares are approximate.", "A shell's centre is the mean energy of the middle 80% of its filled states, over all its element's atoms, and its marks are the means around their 10% and 90% points. Its count includes its share of the bonds, so a formally empty shell has one too.", "Energies are from the Fermi level, and states are counted down to −17 eV. A shell may have gaps between its marks, so its centre is a mean and needn't be a level. Weight in a distant band can pull a mark far out, and the centre too.", "Densities of states are of both spins, and are converged to about 5%, except beside narrow peaks and in dips. Those at the Fermi level are averaged over about 0.1 eV, so beside a steep edge they take in its tail.", "The rest of the states lies in shells that aren't named, such as most elements' outer s, or in no orbital, as between the atoms. Most metals' empty p shells aren't projected on, so their neighbours' counts and shares take in part of that weight.", "These states are calculated without spin–orbit coupling, which would split Te 5p.", "The remaining notes are on the crystal's structure and ground state.", "r²SCAN can give a metal moments that are too large, or that the real one lacks, and can choose the wrong order."], "values": {"filled_shells": {"Cr 3d": {"electrons_per_atom": 4.8, "centre_eV": -2.4, "lower_mark_eV": -4.2, "upper_mark_eV": -1.3}, "V 3d": {"electrons_per_atom": 3.9, "centre_eV": -1.49, "lower_mark_eV": -3.8, "upper_mark_eV": -0.3}, "Te 5s": {"electrons_per_atom": 1.8, "centre_eV": -11.54, "lower_mark_eV": -12.3, "upper_mark_eV": -9.5}, "Te 5p": {"electrons_per_atom": 4.5, "centre_eV": -3.18, "lower_mark_eV": -5.1, "upper_mark_eV": -1.3}}, "states_at_the_fermi_level_per_eV_per_atom": 0.33, "mean_states_per_eV_per_atom_in_ranges_from_the_fermi_level": {"−1.5 to 0 eV": 0.56, "−0.3 to 0 eV": 0.31, "0 to 0.3 eV": 0.3, "0 to 1.5 eV": 0.45}, "shares_at_the_fermi_level_percent": {"V 3d": 39, "Te 5p": 31, "Cr 3d": 24, "Te 5s": 3, "the rest": 3}, "states_at_the_fermi_level_per_eV_per_atom_of_its_element": {"Cr 3d": 0.27, "V 3d": 0.89, "Te 5s": 0.015, "Te 5p": 0.18}}, "structure": {"cell": {"a": 14.278, "b": 4.003, "c": 6.978, "beta": 118.42}, "sites": [["Cr", "4i", 0.2601, 0, 0.2751], ["V", "2a", 0, 0, 0], ["Te", "4i", 0.1244, 0, 0.4524], ["Te", "4i", 0.3679, 0, 0.0285]], "relaxed_in": "r²SCAN", "starting_structure": "a calculated one from the Materials Project"}, "ground_state": {"method": "r²SCAN", "program": "our DFT code", "energy_above_hull_meV_per_atom": 0, "magnetic_order": "ferromagnetic"}, "notes_on_the_results": {"notes": ["Within 1.5 eV of the Fermi level the density of states, per eV and atom and averaged over about 0.1 eV, is highest (0.81) at the lower end of that range. Within 1.5 eV of the Fermi level it is lowest (0.26) at +0.45 eV.", "The remaining notes are on the crystal's structure and ground state.", "An estimate puts this formula's other structure higher. It rests on a stored DFT result in our DFT code's r²SCAN+rVV10, shifted by a fit to the scale of our DFT code's r²SCAN. Only the shift depends on a structure that a learned potential relaxed."]}, "run_times": {"this_property": ["Our DFT code, r²SCAN single point with density of states (7 atoms, 486 k-points, 3,179-point k-mesh for the density of states, spin-polarised): 66 s on 16 vCPUs (AMD EPYC)."]}}